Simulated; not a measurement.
{"formula": "Ba2CaAu3Bi4", "space_group": "P-4m2", "property": "orbital make-up of the electronic states", "method": {"name": "r²SCAN+rVV10, with Löwdin's projections of the states", "program": "our DFT code", "known_error": "In our tests on 61 crystals, our DFT code and VASP agreed within 0.05 eV on a centre and 1 point on a share nine times in ten, but another choice of orbitals often changes a share by 10 to 60% of itself, and typically moves a centre by 0.1 eV, or by 0.3 for an early metal's d and 0.7 for a metal's p."}, "notes": ["Our DFT code projects the states on free atoms' orbitals, made orthogonal by Löwdin's method, and our own script averages over energy, so counts and shares are approximate.", "A shell's centre is the mean energy of the middle 80% of its filled states, over all its element's atoms, and its marks are the means around their 10% and 90% points. Its count includes its share of the bonds, so a formally empty shell has one too.", "Energies are from the Fermi level, and states are counted down to −12 eV, or −17 for Ba 5p, Bi 6s and Bi 6p. A shell may have gaps between its marks, so its centre is a mean and needn't be a level. Weight in a distant band can pull a mark far out, and the centre too.", "Densities of states are of both spins, and are converged to about 5%, except beside narrow peaks and in dips. Those at the Fermi level are averaged over about 0.1 eV, so beside a steep edge they take in its tail.", "The rest of the states lies in shells that aren't named, such as most elements' outer s, or in no orbital, as between the atoms. Most metals' empty p shells aren't projected on, so their neighbours' counts and shares take in part of that weight.", "The empty d shells of Ba and Ca are projected on for the shares, and not for the counts.", "The d shells of Ba and Ca are wide enough to take in part of the neighbours' states, so their weight at the Fermi level can be too high.", "These states are calculated without spin–orbit coupling, which would split Au 5d, Ba 5p and Bi 6p."], "structure": {"cell": {"a": 4.921, "c": 12.447}, "sites": [["Ba", "2g", 0, 0.5, 0.2637], ["Ca", "1a", 0, 0, 0], ["Au", "1b", 0.5, 0.5, 0], ["Au", "2g", 0, 0.5, 0.6288], ["Bi", "1c", 0.5, 0.5, 0.5], ["Bi", "1d", 0, 0, 0.5], ["Bi", "2g", 0, 0.5, 0.8533]], "relaxed_in": "r²SCAN+rVV10", "starting_structure": "a calculated one from the Alexandria database"}, "values": {"filled_shells": {"Ba 5p": {"electrons_per_atom": 6.0, "centre_eV": -14.38, "lower_mark_eV": -14.5, "upper_mark_eV": -14.1}, "Au 5d": {"electrons_per_atom": 9.8, "centre_eV": -4.71, "lower_mark_eV": -5.5, "upper_mark_eV": -3.5}, "Bi 6s": {"electrons_per_atom": 1.9, "centre_eV": -11.18, "lower_mark_eV": -12.3, "upper_mark_eV": -6.4}, "Bi 6p": {"electrons_per_atom": 4.0, "centre_eV": -2.8, "lower_mark_eV": -5.7, "upper_mark_eV": -0.9}}, "states_at_the_fermi_level_per_eV_per_atom": 0.15, "mean_states_per_eV_per_atom_in_ranges_from_the_fermi_level": {"−1.5 to 0 eV": 0.35, "−0.3 to 0 eV": 0.16, "0 to 0.3 eV": 0.16, "0 to 1.5 eV": 0.4}, "shares_at_the_fermi_level_percent": {"Bi 6p": 54, "Ba 5d": 17, "Au 5d": 10, "Bi 6s": 5, "Ca 3d": 3, "the rest": 11}, "states_at_the_fermi_level_per_eV_per_atom_of_its_element": {"Ba 5d": 0.12, "Ca 3d": 0.051, "Au 5d": 0.047, "Bi 6s": 0.019, "Bi 6p": 0.2}}, "ground_state": {"method": "r²SCAN+rVV10", "program": "our DFT code", "energy_above_hull_meV_per_atom": 84, "magnetic_order": "none"}, "notes_on_the_results": {"notes": ["Within 1.5 eV of the Fermi level the density of states, per eV and atom and averaged over about 0.1 eV, is highest (0.70) at the lower end of that range. Within 1.5 eV of the Fermi level it is lowest (0.15) at the Fermi level."]}, "run_times": {"this_property": ["Our DFT code, r²SCAN+rVV10 single point with density of states, 2 runs (10 atoms, 147 k-points, 1,176-point k-mesh for the density of states): 49 to 51 s each on 16 vCPUs (AMD EPYC).", "Of these, the runs added for the analysis of the shells (methods run: r²SCAN+rVV10) used 13 vCPU-minutes.", "Of these, the runs added for the analysis of the Fermi level (methods run: r²SCAN+rVV10) used 14 vCPU-minutes.", "A calculation may also rest on runs that weren't added for it."]}}